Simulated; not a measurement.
{"formula": "NiTi3S6", "space_group": "R-3", "property": "vacancy", "of": {"defect": "S vacancy", "charge": 0}, "method": {"name": "r²SCAN supercell, relaxed in a fixed cell", "program": "dft", "known_error": "In 25 pure metals the vacancy's energy was 0.3 eV from the measured one on average and up to 1.1 eV off; no alloy or metallic compound was checked, and of magnetic compounds only two oxides, whose O vacancies were 0.3 and 0.9 eV too high."}, "notes": ["It is in a ferrimagnetic supercell of 70 atoms that repeats every 10.7 Å.", "In the compound the chemical potential of S is at most its element's, and wherever it is lower, the vacancy costs less by as much.", "The remaining notes are on the crystal's structure and ground state.", "Without a U, r²SCAN can turn an insulating sulfide or selenide with moments into a metal, as r²SCAN did GaV₄S₈ in our tests, though most such metals had no gap in HSE06 either.", "r²SCAN can give a metal moments that are too large, or that the real one lacks, and can choose the wrong order."], "caution": "Some of these results are doubtful; see the notes after them.", "values": {"formation_energy_with_its_atom_put_in_its_element_eV": 2.63, "the_same_with_no_atom_moved_eV": 3.51, "element_as": "orthorhombic S₈ (space group Fddd)", "change_of_net_moment_muB": null}, "structure": {"cell": {"a": 5.902, "c": 17.081}, "sites": [["Ni", "3a", 0, 0, 0], ["Ti", "3b", 0, 0, 0.5], ["Ti", "6c", 0, 0, 0.1715], ["S", "18f", 0.003, 0.3295, 0.0826]], "relaxed_in": "r²SCAN", "starting_structure": "a measured one from the Crystallography Open Database"}, "ground_state": {"method": "r²SCAN", "program": "dft", "energy_above_hull_meV_per_atom": 0, "magnetic_order": "ferrimagnetic"}, "notes_on_the_results": {"notes": ["Relaxing moves the nearest atoms: 1 Ni by 0.20 Å outwards; 3 Ti by 0.30 Å outwards on average.", "It changes the crystal's net moment by −1.77 μB. The supercell loses most of its net moment, so a lone defect's effect on the moment may be very different.", "A learned potential (PET-OMat) gave DFT its first guess, and found no other low minimum by pushing the atoms around this vacancy. From the undistorted crystal, DFT reached the same energy."]}, "run_times": {"this_property": ["The learned potential PET-OMat, relaxations of a supercell with a vacancy (69 atoms, 1 defect position): 45 s on 16 vCPUs (AMD EPYC).", "r²SCAN relaxation in a fixed cell, 3 runs (3×3×3 k-mesh, spin-polarised): from 4.0 min (70 atoms, 5 steps) to 5.1 min (69 atoms, 7 steps) on 16 vCPUs (AMD EPYC), summing to 13 min.", "r²SCAN single point, 3 runs (spin-polarised): from 16 s (10 atoms, 896 k-points) to 8.5 min (69 atoms, 128 k-points) on 16 vCPUs (AMD EPYC), summing to 12 min.", "r²SCAN single point (10 atoms, 189 k-points, spin-polarised): 17 s on 4 vCPUs (AMD EPYC).", "Together these used 6.9 vCPU-hours.", "Its runs, timed or not, include those on the perfect crystal, but not any shared ones behind its element's energy."]}}